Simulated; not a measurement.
{"formula": "TaPdPt3", "space_group": "C2/c", "property": "Bader charges", "method": {"name": "r²SCAN, with Bader's analysis of the density", "program": "our DFT code", "known_error": "In our tests on over 100 crystals, our DFT code's and VASP's mean charges of an element differed by 0.01 e in the median, and by about 0.3 e at most, in perchlorates, where our DFT code's match a calculation with all the electrons."}, "notes": ["Sites are numbered by element in the order of the structure's list, and are given only where an element's atoms differ by 0.05 e or more.", "A Bader charge is not an oxidation state: in a salt it's usually smaller, and in an alloy it also counts how the atoms share the space.", "Our own script averages the atoms' charges, and gives any maximum of the density on a bond between two like atoms of a non-metal or metalloid to those atoms.", "Electrons between the atoms, as in an electride, count as an atom's unless the density has a maximum there.", "The values leave out spin–orbit coupling."], "values": {"mean_charges_e": {"Ta": 1.8, "Pd": -0.18, "Pt": -0.54}, "charges_of_unlike_sites_e": {"Pt1": -0.38, "Pt2": -0.69, "Pt3": -0.55}, "mean_basin_volumes_Å3": {"Ta": 12.0, "Pd": 14.5, "Pt": 16.9}}, "structure": {"cell": {"a": 4.845, "b": 14.056, "c": 4.815, "beta": 109.53}, "sites": [["Ta", "4e", 0, 0.1478, 0.25], ["Pd", "4e", 0, 0.3479, 0.25], ["Pt", "4e", 0, 0.5531, 0.25], ["Pt", "4e", 0, 0.7486, 0.25], ["Pt", "4e", 0, 0.9478, 0.25]], "relaxed_in": "r²SCAN", "starting_structure": "a calculated one from the Alexandria database"}, "ground_state": {"method": "r²SCAN", "program": "our DFT code", "energy_above_hull_meV_per_atom": 51, "magnetic_order": "none"}, "run_times": {"this_property": ["Our DFT code, r²SCAN single point with Bader charges (10 atoms, 600 k-points): 20 s on 16 vCPUs (Intel Xeon)."]}}